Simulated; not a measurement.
{"formula": "CsLiPuCl5", "space_group": "C2/c", "property": "refractive index and optical absorption", "method": {"name": "r²SCAN+rVV10 by independent particles, moved to HSE06's gap, without excitons, local fields, phonons or spin–orbit coupling", "program": "dft", "known_error": "We have no test on magnets, and in our tests on 54 other crystals with direct gaps over 1.2 eV, it missed the refractive index measured below the gap by 3% on average."}, "notes": ["Spin–orbit coupling, which is left out, splits a partly filled f shell, and may change the gap and this spectrum markedly.", "The onsets share the error of HSE06's gap. We have no test on such magnets, and in our tests on four magnetic dioxides of actinides HSE06 missed the measured gap by 0.3 eV on average.", "Coordinates of k are in the reciprocal axes of the conventional cell.", "The remaining notes are on the crystal's structure and ground state.", "A partly filled 5f shell has several states in r²SCAN, and a calculation can end in one that is up to 0.1 eV per atom above the lowest, with another gap and another ranking of the magnetic orders.", "r²SCAN puts the filled 5f levels of plutonium too high and the empty ones too low, so the real gap may be much wider than r²SCAN's, as it was by 1.5 to 2 eV in our tests of three dioxides.", "With spin–orbit coupling a gap in r²SCAN+rVV10 is usually too narrow, so it needn't be nearer the real one than the gap without.", "r²SCAN+rVV10 can choose the wrong magnetic order, or give one to a crystal that really has none."], "caution": "Some of these results are doubtful; see the notes after them.", "structure": {"cell": {"a": 8.82, "b": 12.322, "c": 10.037, "beta": 110.01}, "sites": [["Cs", "4e", 0, 0.3533, 0.25], ["Li", "4e", 0, 0.6907, 0.25], ["Pu", "4a", 0, 0, 0], ["Cl", "4e", 0, 0.0832, 0.25], ["Cl", "8f", 0.1007, 0.201, 0.6035], ["Cl", "8f", 0.1935, 0.4222, 0.9292]], "relaxed_in": "r²SCAN+rVV10", "starting_structure": "a calculated one from the Alexandria database"}, "values": {"refractive_index_at_long_wavelengths": 1.61, "electronic_permittivity": 2.6, "refractive_index_at_589_nm": 1.63, "refractive_index_at_589_nm_by_polarisation": {"at 15° from a": 1.62, "at 35° from c": 1.64, "along b": 1.64}, "birefringence_at_long_wavelengths": 0.018, "birefringence_at_589_nm": 0.017, "abbe_number": 44, "onset_of_direct_absorption_at_1_per_μm_eV": 3.54, "onset_above_band_gap_eV": 0.1, "onset_of_direct_absorption_at_10_per_μm_eV": 6.15, "direct_absorption_at_589_nm_per_μm": 0, "efficiency_of_an_ideal_solar_cell_0.5_μm_thick_by_direct_absorption_percent": 0.8}, "ground_state": {"method": "r²SCAN+rVV10", "program": "dft", "energy_above_hull_meV_per_atom": 53, "magnetic_order": "ferromagnetic", "kind_of_order_is_decided_in_this_method": false}, "notes_on_the_results": {"notes": ["Every transition is moved up by 2.53 eV, which makes the least direct gap 3.46 eV, as in HSE06. The band gap in HSE06 is 3.44 eV, and without phonons nothing is absorbed between the two.", "The transition across r²SCAN+rVV10's least direct gap, at the zone-boundary point k = (0, 1, 0), is forbidden or nearly so: its Kane energy 2|p|²/m is under 0.01 eV. No transition at that point up to 3.0 eV higher has a mean Kane energy of 1 eV.", "Some polarisation reaches 1 per μm at 3.52 eV, but from 4.64 to 5.62 eV none does, and only at 5.87 eV do they all. The first polarisation lies at 3° from c and the last along b, 90° apart. In between, the strongest absorption falls back to 0.00 per μm, at 4.86 eV.", "Up to 10 eV, the mean ε₂, smoothed by 0.1 eV, has peaks of 0.16 at 4.5 eV, 1.0 at 6.8 eV, 0.70 at 8.0 eV and 2.1 at 9.0 eV.", "The shift exceeds the gap that it corrects, so the strength of the absorption near the edge is uncertain. Where that absorption is strong, the index is uncertain too, even at long wavelengths. In a magnet one shift for all transitions is crude, and those within an ion's own shell, which colour many such crystals, are missing. With Pu, spin–orbit coupling could lower the edge by anything from almost nothing to about 1.2 eV, and no value from this spectrum is corrected for that. If p, d or f levels of Pu form a band edge, spin–orbit coupling mixes them, which can brighten a weak or forbidden transition, though not one that parity forbids, and can shrink the spread between polarisations. r²SCAN+rVV10 misplaces the f levels of Pu, so the transitions from or to them are unreliable.", "A weaker band lies below the main absorption, and the onset at 1 per μm may be either's.", "The remaining notes are on the crystal's structure and ground state.", "The ground state's moments on plutonium are the spins alone, without the orbital moments that spin–orbit coupling brings. The real moments on plutonium, and their order, may be quite different, or they may vanish.", "The magnetic order is undecided, since the lowest states are too close to rank with confidence."]}, "run_times": {"this_property": ["HSE06 single point with band energies (16 atoms, 18 k-points, bands at 5 k-points, spin-polarised): 20 min on 16 vCPUs (Intel Xeon).", "HSE06 single point with band energies (16 atoms, 18 k-points, bands at 5 k-points, spin-polarised): 6.3 min on 32 vCPUs (Intel Xeon).", "PBEsol+U single point, 2 runs (16 atoms, 9 k-points, spin-polarised): 22 to 52 s each on 4 vCPUs (Intel Xeon).", "PBEsol+U search for the lowest filling of the orbitals (16 atoms, 9 k-points, spin-polarised, light settings): 2.1 min on 4 vCPUs (Intel Xeon).", "r²SCAN+rVV10 single point with independent-particle optics, 2 runs (16 atoms, 96 k-points, spin-polarised): 78 s (1 k-point for the optics, 51 empty bands) and 19 min (113 empty bands, k·p interpolation between the k-points) on 16 vCPUs.", "Together these used 14 vCPU-hours."]}}